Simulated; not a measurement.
{"formula": "Ba2InTaO6", "space_group": "Fm-3m", "property": "pair of antisites", "of": {"defect": "In and Ta on each other's sites", "charge": 0}, "method": {"name": "r²SCAN supercell, relaxed in a fixed cell", "program": "dft", "known_error": "It wasn't checked against measurement; in our tests larger cells changed it by up to 0.52 eV, and may change it by more where the two atoms aren't neighbours or leave their sites."}, "notes": ["Two nearby atoms of unlike elements, from among Ba, In and Ta, were exchanged in a supercell of 60 atoms that repeats every 10.2 Å, and all atoms were relaxed in the fixed cell.", "Only the neutral defect was calculated, though in a crystal with a gap a charged one may cost less.", "The values leave out spin–orbit coupling.", "The remaining notes are on the crystal's structure and ground state.", "In a wide-gap oxide of Ti, V, Nb, Ta, Mo or W, the gap in r²SCAN is typically 0 to 15% below the measured edge of absorption, by our tests."], "structure": {"cell": {"a": 8.305}, "sites": [["Ba", "8c", 0.25, 0.25, 0.25], ["In", "4a", 0, 0, 0], ["Ta", "4b", 0.5, 0.5, 0.5], ["O", "24e", 0.2604, 0, 0]], "relaxed_in": "r²SCAN", "starting_structure": "a calculated one from the Materials Project"}, "values": {"energy_to_exchange_two_nearby_atoms_eV": 1.07}, "ground_state": {"method": "r²SCAN", "program": "dft", "energy_above_hull_meV_per_atom": 0, "magnetic_order": "none"}, "notes_on_the_results": {"notes": ["The cheapest pair is In–Ta (4.15 Å), whose exchange takes 1.07 eV.", "The mean distance to the atoms that were nearest to each site goes from 2.16 to 2.00 Å with Ta on In's site (6 O) and from 1.99 to 2.14 Å with In on Ta's site (6 O).", "The crystal's gap in r²SCAN is 4.80 eV, and the swap leaves 6.0 empty states in it, about 4.3 eV above the valence band.", "A learned potential (PET-OMat) gave DFT its first guess, and found no other low minimum by pushing the atoms around this pair, leaving aside any in which it goes back. Further pairs were relaxed only with that potential, which puts Ba–In (3.60 Å) and Ba–Ta (3.60 Å) higher, though it can misrank them."]}, "run_times": {"this_property": ["The learned potential PET-OMat, relaxations of a supercell with an antisite pair (60 atoms, 3 defect positions): 45 s on 16 vCPUs (Intel Xeon).", "r²SCAN relaxation in a fixed cell, 2 runs (60 atoms, 8 k-points, 5 steps): 20 to 23 s each on 16 vCPUs (AMD EPYC).", "r²SCAN single point, 3 runs (60 atoms): from 31 s (8 k-points, spin-polarised) to 47 s (3×3×3 k-mesh) on 16 vCPUs (Intel Xeon), summing to 1.8 min.", "r²SCAN single point, 2 runs (10 atoms): 8 s (162 k-points) and 8 s (48 k-points) on 4 vCPUs (AMD EPYC).", "Together these used 54 vCPU-minutes.", "Its runs, timed or not, include those on the perfect crystal."]}}